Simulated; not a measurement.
{"formula": "KPbPuBr6", "space_group": "P4_2nm", "property": "magnetic ordering temperature, exchange couplings and magnons", "method": {"name": "r²SCAN+U (U = 1 eV on Pu) fit to collinear orders' energies, with a classical Monte Carlo", "program": "The DFT code and UppASD 6.0.2", "known_error": "Our tests had too few crystals with such spins to give its error."}, "notes": ["These values belong to the calculated collinear order, which may well not be the real one, and another order would have others.", "The couplings are from the energies of collinear orders, with the relaxed crystal held. 11 runs were made, in cells of up to 36 atoms. The k-meshes have 8 to 16 points. The order's distortion, which is averaged out of the structure, is left out of these runs too. It lowers the calculated order, so the model can understate that order's stability and its ordering temperature.", "The Curie–Weiss temperature is much rougher than an ordering temperature, and can have the wrong sign where couplings compete.", "With the same couplings, quantum spins S would have mean-field and Curie–Weiss temperatures (S + 1)/S times as large as these classical ones.", "With a U the couplings and magnons may still be too strong. Classical spins order too low, which can hide that in the temperature.", "The remaining notes are on the crystal's structure and ground state.", "Without spin–orbit coupling, the gap in r²SCAN+U of a compound of Pb, Bi or Po can be far wider than the real one, as it is in PbTe and Bi₂Te₃.", "With spin–orbit coupling a gap in r²SCAN+U is usually too narrow, so it needn't be nearer the real one than the gap without.", "r²SCAN+U can choose the wrong magnetic order, or give one to a crystal that really has none."], "caution": "Some of these results are doubtful; see the notes after them.", "values": {"curie_temperature_K": null}, "structure": {"cell": {"a": 7.146, "c": 13.814}, "sites": [["K", "2a", 0, 0, 0], ["Pb", "2a", 0, 0, 0.3323], ["Pu", "2a", 0, 0, 0.666], ["Br", "4c", 0.1836, 0.1836, 0.5043], ["Br", "4c", 0.1998, 0.1998, 0.8164], ["Br", "4c", 0.2145, 0.2145, 0.1742]], "relaxed_in": "r²SCAN+U (U = 1 eV on Pu)", "starting_structure": "a calculated one from the Alexandria database"}, "ground_state": {"method": "r²SCAN+U", "program": "dft", "energy_above_hull_meV_per_atom": 37, "magnetic_order": "ferromagnetic", "kind_of_order_is_decided_in_this_method": false}, "notes_on_the_results": {"notes": ["Because of the f moments of Pu, none of the figures below is given as a value.", "They are fitted to E = −Σ J e·e over pairs of unit vectors, so a positive J favours parallel spins. There are 3 couplings, out to 8.6 Å, which take in those of longer bonds. Of the couplings, 1 is too small to tell from none, and taken as none. The fit misses the energies by 0.01 meV per spin, where those energies span 0.14 meV per spin. The spins are Pu 5.0 μB, by the orders' net moments. Spin–orbit coupling is left out, and the functional describes the f moments of Pu badly, so what follows may be far from the truth.", "The chief couplings in meV, each with the first atom's number of such neighbours: Pu–Pu 0.00 (4 at 7.15 Å), +0.03 (4 at 8.56 Å).", "All of one atom's couplings add up to: Pu +0.12 meV.", "Cooled in UppASD, the model ends in another collinear order, 0.01 meV per spin below this order. That gain is 18.1% of the cooled state's energy. In that state the Pu–Pu pairs at 7.15 Å that are parallel in this order have a mean cosine of −1.00.", "In a classical Monte Carlo (UppASD) the cooled state orders at 0.39 K, against 0.55 K in mean field. That state isn't the collinear order that was calculated. The order's stiffness depends on distant couplings, which stand in for all longer ones, so the Monte Carlo's figure is rough. The Curie–Weiss temperature is +0.45 K for these classical spins.", "The remaining notes are on the crystal's structure and ground state.", "The ground state's moments on plutonium are the spins alone, without the orbital moments that spin–orbit coupling brings. The real moments on plutonium, and their order, may be quite different, or they may vanish.", "The magnetic order is undecided, since the lowest states are too close to rank with confidence. The spins lie 7.1 Å or more apart and hardly couple, so they would be paramagnetic at all but the lowest temperatures.", "An order of the f orbitals shifts atoms by up to 0.04 Å, which is averaged out in the structure that is given."]}, "run_times": {"this_property": ["r²SCAN+U single point, 3 runs (spin-polarised): from 5.5 min (18 atoms, 16 k-points) to 34 min (36 atoms, 8 k-points) on 4 vCPUs (Intel Xeon), summing to 48 min.", "r²SCAN+U single point, 8 runs (36 atoms, spin-polarised): from 3.1 min (8 k-points) to 6.2 min (16 k-points) on 16 vCPUs, summing to 35 min.", "UppASD, classical Heisenberg Monte Carlo temperature scan with the model's ground state (2 spins and 8 couplings per cell, supercells of some thousands of spins): 31 s on 16 vCPUs (AMD EPYC).", "Together these used 13 vCPU-hours."]}}